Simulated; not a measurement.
{"formula": "NbVMo", "space_group": "Imma", "property": "relaxed structure and formation energy", "method": {"name": "r²SCAN", "program": "dft", "known_error": "On alloys and other crystals with few anions or none in our tests, it missed measured formation enthalpies by 0.05 eV per atom and volumes by 1.5% on average. Its competing phases and elements may have used any of our builds. Put on one zero, their energies agreed within 0.13 meV per atom in nine of ten, but about one magnetic run in fifty ended in another state."}, "notes": ["A learned potential took the relaxation's first steps, and DFT finished it. No distortion of lower symmetry was looked for, except any that an order of spins or orbitals brings, so the crystal may be unstable against one.", "The hull is built from a list of measured and predicted phases of these elements, in the same method. Most of those were relaxed by a learned potential and then loosely by DFT, which in a few left the potential's cell as it was.", "In our tests the cohesive energies of 22 transition metals missed by 0.4 eV per atom on average, and a compound carries its elements' errors in proportion.", "The states at the Fermi level are averaged over about 0.1 eV.", "The formation energy is relative to bcc Nb, bcc V and bcc Mo.", "Our list of phases has no other structure of this formula, so none was compared."], "structure": {"cell": {"a": 5.148, "b": 5.167, "c": 7.26}, "sites": [["Nb", "4e", 0, 0.25, 0.6254], ["V", "4a", 0, 0, 0], ["Mo", "4c", 0.25, 0.25, 0.25]], "relaxed_in": "r²SCAN", "before_relaxation": {"source": "a guess, made by putting other elements into another crystal's structure, and relaxing or resizing it with learned potentials", "space_group": "Imma", "cell": {"a": 5.136, "b": 5.202, "c": 7.263}, "sites": [["Nb", "4e", 0, 0.25, 0.6268], ["V", "4a", 0, 0, 0], ["Mo", "4c", 0.25, 0.25, 0.25]]}}, "values": {"formation_energy_eV_per_atom": -0.077, "energy_above_hull_meV_per_atom": 38, "cohesive_energy_eV_per_atom": 5.65, "band_gap_eV": 0.0, "states_at_fermi_level_per_eV_per_atom": 0.46, "unenhanced_sommerfeld_coefficient_mJ_per_K2_per_mol_of_atoms": 1.09, "density_g_per_cm3": 8.25, "volume_Å3_per_atom": 16.09, "magnetic_order": "none", "dimensions_of_bonding": 3, "is_polar": false, "nearest_neighbours_Å": {"V–Mo": 2.57, "Nb–V": 3.01}, "neighbours": {"Nb": "6 V (2 at 3.01 and 4 at 3.02 Å), 6 Mo (2 at 3.01 and 4 at 3.02 Å) and 4 Nb (2 at 3.15 and 2 at 3.16 Å)", "V": "4 Mo at 2.57 Å, 2 V at 2.58 Å and 6 Nb (2 at 3.01 and 4 at 3.02 Å) [icosahedron]", "Mo": "4 V at 2.57 Å, 2 Mo at 2.57 Å and 6 Nb (2 at 3.01 and 4 at 3.02 Å) [icosahedron]"}, "lowest_mixture_of_other_formulas": [{"formula": "Nb2V3Mo", "space_group": "R-3m", "share_of_atoms": 0.5, "formation_energy_eV_per_atom": -0.1, "structure_is_from": "Alexandria"}, {"formula": "NbMo", "space_group": "Pm-3m", "share_of_atoms": 0.333, "formation_energy_eV_per_atom": -0.13, "structure_is_from": "OQMD"}, {"formula": "VMo", "space_group": "Pm-3m", "share_of_atoms": 0.167, "formation_energy_eV_per_atom": -0.13, "structure_is_from": "OQMD"}], "energy_above_that_mixture_meV_per_atom": 38}, "notes_on_the_results": {"notes": ["The relaxed crystal is itself among the listed phases, one built by analogy with a form of NbVCr.", "No lower state came from starting with parallel or opposed spins."]}, "run_times": {"relaxation_and_ground_state": ["The learned potential PET-OMat, first guess at the structure, which DFT may not use (6 atoms): 7 s on 4 vCPUs (Intel Xeon).", "r²SCAN single point, 11 runs: from 7 s (6 atoms, 7×7×7 k-mesh, light settings) to 36 s (12 atoms, 192 k-points, spin-polarised, light settings) on 4 vCPUs (Intel Xeon), summing to 2.6 min.", "r²SCAN single point, 2 runs (12 atoms, 192 k-points, spin-polarised, light settings): 15 to 24 s each on 16 vCPUs (Intel Xeon).", "r²SCAN relaxation (6 atoms, 7×7×7 k-mesh, 5 steps): 16 s on 4 vCPUs (Intel Xeon).", "r²SCAN single point with band energies (6 atoms, 8×8×8 k-mesh, bands at 371 k-points): 9 s on 16 vCPUs (Intel Xeon).", "Together these used 25 vCPU-minutes."]}}